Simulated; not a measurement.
{"formula": "Ba2Cd2As3", "space_group": "C2/m", "property": "effective masses", "method": {"name": "r²SCAN+rVV10 without spin–orbit coupling or phonons, as the bare bands' conductivity masses, averaged over each edge's carriers at 300 K", "program": "The DFT code and BoltzTraP2 26.3.1"}, "notes": ["A carrier's mass is the harmonic mean over directions.", "The distance to the next band is the least at one k-point, among the states within 0.1 eV of the edge.", "Coordinates of k are in the reciprocal axes of the conventional cell."], "caution": "Some of these results are doubtful; see the notes after them.", "structure": {"cell": {"a": 17.216, "b": 4.56, "c": 12.747, "beta": 126.73}, "sites": [["Ba", "4i", 0.1077, 0, 0.4521], ["Ba", "4i", 0.2314, 0, 0.8318], ["Cd", "4i", 0.0893, 0, 0.1512], ["Cd", "4i", 0.4584, 0, 0.1855], ["As", "4i", 0.1156, 0, 0.9607], ["As", "4i", 0.3482, 0, 0.7005], ["As", "4i", 0.4278, 0, 0.383]], "relaxed_in": "r²SCAN+rVV10", "starting_structure": "a measured one from the Crystallography Open Database"}, "values": {"electron_mass_mₑ": 0.3, "electron_masses_by_direction_mₑ": {"along b": 0.21, "at 12° from the normal to the ab plane": 0.22, "at 12° from a": 2.0}, "electron_density_of_states_mass_mₑ": 0.41, "effective_density_of_conduction_states_at_300_K_per_cm3": 6.6e+18, "conduction_bottom_at": "zone-boundary point k = (1, 0, 0)", "distance_to_the_next_conduction_band_eV": 0.42, "hole_mass_mₑ": 0.42, "hole_masses_by_direction_mₑ": {"along b": 0.19, "at 4° from the normal to the ab plane": 0.58, "at 4° from a": 6.4}, "hole_density_of_states_mass_mₑ": 1.1, "effective_density_of_valence_states_at_300_K_per_cm3": 2.9e+19, "valence_top_at": "near k = (0.57, 0, 0.14)", "distance_to_the_next_valence_band_eV": 0.39}, "ground_state": {"method": "r²SCAN+rVV10", "program": "dft", "energy_above_hull_meV_per_atom": 0, "magnetic_order": "none"}, "notes_on_the_results": {"notes": ["The valence band comes within 0.02 eV of its top at the zone-boundary point k = (1, 0, 0) too.", "The gap of these bands, 0.33 eV, is well under HSE06's with spin–orbit coupling, 0.65, so a light band's mass is probably too light.", "The remaining notes are on the crystal's structure and ground state.", "In r²SCAN+rVV10, a gap as narrow as this crystal's is often half the real one, or less."], "on_the_method": {"known_error": "These bands' gap is far from HSE06's, which our tests don't cover, and a light band's mass can then be off by a factor of two or more."}}, "run_times": {"this_property": ["r²SCAN+rVV10 single point with band energies, 7 runs (14 atoms, 81 k-points): from 10 s (bands at 1 k-point) to 34 s (bands at 320 k-points) on 16 vCPUs (AMD EPYC), summing to 2.8 min.", "BoltzTraP2, band interpolation and Boltzmann transport (14 atoms, 4 bands, 665 irreducible k-points): 24 s on 4 vCPUs (AMD EPYC).", "Together these used 47 vCPU-minutes."]}}